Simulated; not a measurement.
{"formula": "AgAu2O4", "space_group": "I4_1/a", "property": "relaxed structure and formation energy", "method": {"name": "r²SCAN", "program": "our DFT code", "known_error": "On oxides and halides in our tests, it missed measured formation enthalpies by 0.07 eV per atom and volumes by 1% on average. Its competing phases and elements may have used any of our builds. Put on one zero, their energies agreed within 0.13 meV per atom in nine of ten, but about one magnetic run in fifty ended in another state."}, "notes": ["A learned potential took the relaxation's first steps, and DFT finished it. No distortion of lower symmetry was looked for, except any that an order of spins or orbitals brings, so the crystal may be unstable against one.", "The values with spin–orbit coupling rest on a further run, with no atom moved and the spins started along c. All the others leave it out. In our tests on six compounds, our DFT code and VASP differed by 0.01 eV per atom on average in the coupling's effect on the formation energy.", "The hull is built from a list of measured and predicted phases of these elements, in the same method. Most of those were relaxed by a learned potential and then loosely by DFT, which in a few left the potential's cell as it was.", "In our tests the cohesive energies of 22 transition metals missed by 0.4 eV per atom on average, and a compound carries its elements' errors in proportion.", "The formation energy is relative to fcc Ag, fcc Au and O₂ molecules.", "Our list of phases has no other structure of this formula, so none was compared.", "r²SCAN can choose the wrong magnetic order, or give one to a crystal that really has none."], "caution": "Some of these results are doubtful; see the notes after them.", "values": {"formation_energy_eV_per_atom": -0.193, "energy_above_hull_meV_per_atom": 0, "cohesive_energy_eV_per_atom": 3.2, "band_gap_eV": 0.32, "gap_is_direct": false, "least_direct_gap_eV": 0.6, "density_g_per_cm3": 10.35, "volume_Å3_per_atom": 12.97, "magnetic_order": "ferromagnetic", "kind_of_order_is_decided_in_this_method": true, "net_moment_μB_per_formula_unit": 1.0, "formation_energy_with_spin_orbit_eV_per_atom": -0.221, "band_gap_with_spin_orbit_eV": 0.3, "dimensions_of_bonding": 3, "is_polar": false, "nearest_neighbours_Å": {"Au–O": 2.0, "Ag–O": 2.22}, "neighbours": {"Ag": "8 O (4 at 2.22 and 4 at 2.85 Å)", "Au": "4 O at 2.00 Å and 2 Au at 2.93 Å [AuO₄ square, angles 85 to 95°]", "O": "2 Au at 2.00 Å (114° apart) and 2 Ag at 2.22 and 2.85 Å"}, "shortest_distances_of_other_pairs_Å": {"Ag–Au": 3.53, "Ag–Ag": 3.95}, "lowest_mixture_of_other_formulas": [{"formula": "AgAuO2", "space_group": "P2_1/c", "share_of_atoms": 0.571, "formation_energy_eV_per_atom": -0.224, "structure_is_from": "the Materials Project"}, {"formula": "Au2O3", "space_group": "Fdd2", "share_of_atoms": 0.357, "formation_energy_eV_per_atom": -0.144, "structure_is_from": "the Materials Project"}, {"formula": "O2", "space_group": "C2/m", "share_of_atoms": 0.071, "formation_energy_eV_per_atom": -0.028, "structure_is_from": "the Materials Project"}], "energy_above_that_mixture_meV_per_atom": -11}, "structure": {"origin_choice": 2, "cell": {"a": 5.854, "c": 10.6}, "sites": [["Ag", "4a", 0, 0.25, 0.125], ["Au", "8d", 0, 0, 0.5], ["O", "16f", 0.1891, 0.0405, 0.344]], "relaxed_in": "r²SCAN", "before_relaxation": {"source": "a calculated one from the Open Quantum Materials Database", "space_group": "I4_1/a", "origin_choice": 2, "cell": {"a": 5.898, "c": 10.653}, "sites": [["Ag", "4a", 0, 0.25, 0.125], ["Au", "8d", 0, 0, 0.5], ["O", "16f", 0.1856, 0.0441, 0.3413]]}}, "notes_on_the_results": {"notes": ["Through its 8 O, Ag shares edges with 4 Ag and 4 Au, and corners with 8 Au. Through its 4 O, Au shares edges with 2 Ag, and corners with 4 Ag and 4 Au (Au–O–Au 114°).", "The relaxed crystal is itself among the listed phases, one from OQMD.", "The band gap runs from the top of the valence bands at the zone-boundary point k = (0.5, 0, 0.5) in the majority spin to the bottom of the conduction bands at a point near k = (0, 0, 0.57) in the other. The least direct gap within one spin lies at Γ. Here k is in the reciprocal axes of the conventional cell.", "Without a U, the gap in r²SCAN of a compound with moments on an open d shell can be several times too narrow."]}, "run_times": {"relaxation_and_ground_state": ["The learned potential PET-MAD, first guess at the structure, which DFT may not use (14 atoms): 12 s on 4 vCPUs (AMD EPYC).", "Our DFT code, r²SCAN single point, 7 runs (14 atoms): from 8 s (75 k-points, light settings) to 15 s (108 k-points, spin-polarised, light settings) on 4 vCPUs (AMD EPYC), summing to 80 s.", "Our DFT code, r²SCAN single point, 9 runs (spin-polarised): from 9 s (28 atoms, 36 k-points, light settings) to 2.0 min (56 atoms, 64 k-points) on 16 vCPUs (AMD EPYC), summing to 5.6 min.", "Our DFT code, r²SCAN relaxation (14 atoms, 5×5×5 k-mesh, spin-polarised, 5 steps): 10 s on 16 vCPUs (AMD EPYC).", "Our DFT code, r²SCAN single point with band energies, 2 runs (14 atoms, 256 k-points, spin-polarised): 13 s (bands at 31 k-points) and 20 s (bands at 98 k-points) on 16 vCPUs (AMD EPYC).", "Our DFT code, r²SCAN single point with band energies (14 atoms, 75 k-points, bands at 16 k-points, spin-polarised): 18 s on 4 vCPUs (AMD EPYC).", "Our DFT code, r²SCAN+SOC single point with band energies (14 atoms, 75 k-points, bands at 16 k-points): 49 s on 16 vCPUs (AMD EPYC).", "Together these used 2.0 vCPU-hours."]}}